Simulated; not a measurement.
{"formula": "La3Mg4Ge4", "space_group": "Immm", "property": "electric field gradients and quadrupole couplings", "method": {"name": "r²SCAN", "program": "dft", "known_error": "In our tests on 74 crystals, 83 quadrupole couplings of various elements lay typically 10% from the measured ones, and within 25% four times in five, though small ones can be far off."}, "notes": ["The gradients are for atoms at rest. Vzz is the tensor's principal value of largest size. A coupling is the size of eQVzz/h, for the isotope's tabulated quadrupole moment Q (Stone, IAEA, INDC(NDS)-0833, 2021). A site's number counts its element's sites in the structure's order."], "caution": "Some of these results are doubtful; see the notes after them.", "structure": {"cell": {"a": 4.407, "b": 4.492, "c": 26.769}, "sites": [["La", "2a", 0, 0, 0], ["La", "4j", 0.5, 0, 0.3588], ["Mg", "4i", 0, 0, 0.2502], ["Mg", "4j", 0.5, 0, 0.0935], ["Ge", "4i", 0, 0, 0.4537], ["Ge", "4j", 0.5, 0, 0.1898]], "relaxed_in": "r²SCAN", "starting_structure": "a calculated one from the Open Quantum Materials Database"}, "values": {"sites": {"La1": {"Vzz_1e21_V_per_m2": 3.31, "asymmetry": 0.83, "Vzz_axis": "along a", "isotope": "139La", "quadrupole_coupling_size_MHz": 16.5, "highest_NQR_line_MHz": 3.27}, "La2": {"Vzz_1e21_V_per_m2": -4.22, "asymmetry": 0.87, "Vzz_axis": "along b", "isotope": "139La", "quadrupole_coupling_size_MHz": 21.0, "highest_NQR_line_MHz": 4.14}, "Mg1": {"Vzz_1e21_V_per_m2": -0.21, "asymmetry": 0.89, "isotope": "25Mg", "quadrupole_coupling_size_MHz": 0.997, "highest_NQR_line_MHz": 0.269}, "Mg2": {"Vzz_1e21_V_per_m2": 0.68, "asymmetry": 0.04, "isotope": "25Mg", "quadrupole_coupling_size_MHz": 3.27, "highest_NQR_line_MHz": 0.981}, "Ge1": {"Vzz_1e21_V_per_m2": 7.96, "asymmetry": 0.11, "isotope": "73Ge", "quadrupole_coupling_size_MHz": 37.7, "highest_NQR_line_MHz": 6.28}, "Ge2": {"Vzz_1e21_V_per_m2": 2.29, "asymmetry": 0.52, "isotope": "73Ge", "quadrupole_coupling_size_MHz": 10.9, "highest_NQR_line_MHz": 1.77}}}, "ground_state": {"method": "r²SCAN", "program": "dft", "energy_above_hull_meV_per_atom": 58, "magnetic_order": "none"}, "notes_on_the_results": {"notes": ["At Mg1, Mg2, Ge1 and Ge2, a coarser mesh of k-points may change the gradient by up to a quarter, or by 0.04 × 10²¹ V/m² where it is small.", "Where the asymmetry is near 1, Vzz's sign and axis say little.", "The remaining notes are on the crystal's structure and ground state.", "Another structure of this formula, one from Alexandria in space group Immm too but with its atoms arranged differently, lies 24 meV per atom below the crystal."]}, "run_times": {"this_property": ["r²SCAN single point with electric field gradients, 2 runs (11 atoms): 13 s (768 k-points) and 13 s (432 k-points) on 16 vCPUs."]}}